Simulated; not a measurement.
{"formula": "Ba12Sr3Ca", "space_group": "P4/mmm", "property": "orbital make-up of the electronic states", "method": {"name": "r²SCAN, with Löwdin's projections of the states", "program": "our DFT code", "known_error": "In our tests on 61 crystals, our DFT code and VASP agreed within 0.05 eV on a centre and 1 point on a share nine times in ten, but another choice of orbitals often changes a share by 10 to 60% of itself, and typically moves a centre by 0.1 eV, or by 0.3 for an early metal's d and 0.7 for a metal's p."}, "notes": ["Our DFT code projects the states on free atoms' orbitals, made orthogonal by Löwdin's method, and our own script averages over energy, so counts and shares are approximate."], "caution": "Some of these results are doubtful; see the notes after them.", "values": {"filled_shells": null, "shares_at_the_fermi_level_percent": null}, "structure": {"cell": {"a": 7.047, "c": 20.582}, "sites": [["Ba", "1a", 0, 0, 0], ["Ba", "1b", 0, 0, 0.5], ["Ba", "2g", 0, 0, 0.252], ["Ba", "4i", 0, 0.5, 0.1262], ["Ba", "4i", 0, 0.5, 0.3789], ["Sr", "1c", 0.5, 0.5, 0], ["Sr", "2h", 0.5, 0.5, 0.2526], ["Ca", "1d", 0.5, 0.5, 0.5]], "relaxed_in": "r²SCAN", "starting_structure": "a calculated one from the Alexandria database"}, "ground_state": {"method": "r²SCAN", "program": "our DFT code", "energy_above_hull_meV_per_atom": 11, "magnetic_order": "ferromagnetic", "kind_of_order_is_decided_in_this_method": false}, "notes_on_the_results": {"notes": ["A run for this analysis departs from the ground state's: a moment differs by 0.82 μB. So one of the two isn't converged, or they are in different states. For that reason its figures, which follow, don't count as the crystal's values. Filled states per atom, of the shells that this analysis covers, with their centre, and in brackets their mean energies around the 10% and the 90% mark: Ba 5p, 6.0 electrons at −14.71 eV (−14.88 to −14.57). Energies are from the Fermi level, and states are counted down to −17 eV. A shell may have gaps between its marks, and a little weight in a distant band can pull either one far out.", "A run for this analysis departs from the ground state's: a moment differs by 0.82 μB. So one of the two isn't converged, or they are in different states. For that reason its figures, which follow, don't count as the crystal's values. States at the Fermi level, per eV and per atom of each element: Ba 5d 0.809, Sr 4d 0.595 and Ca 3d 0.421. So the states there are 72% Ba 5d, 13% Sr 4d, 3% Ca 3d and 12% in other orbitals. The d shells of Ba, Sr and Ca are wide enough to take in part of their neighbours' states, so their shares can be too high. All the states, of both spins, per eV and atom: 0.842 at the Fermi level. Below it they average 1.445 over 0.3 eV and 1.054 over 1.5 eV, and above it 1.242 and 2.097. Within 1.5 eV of the Fermi level, and averaged over about 0.1 eV, that density is highest (2.93) at +0.85 eV. It is lowest (0.50) at the lower end of that range.", "The remaining notes are on the crystal's structure and ground state.", "The magnetic order is undecided, since no order with opposed spins was tried. DFT often gives a metal weak moments that the real one lacks, so this one's may not be real."]}, "run_times": {"this_property": ["Our DFT code, r²SCAN single point with density of states, 8 runs (16 atoms, 400-point k-mesh for the density of states, spin-polarised): from 3.3 min (75 k-points) to 10 min (192 k-points) on 16 vCPUs (AMD EPYC), summing to 51 min.", "Of these, the runs added for the analysis of the shells (methods run: r²SCAN) used 6.3 vCPU-hours.", "Of these, the runs added for the analysis of the Fermi level (methods run: r²SCAN) used 7.2 vCPU-hours.", "A calculation may also rest on runs that weren't added for it."]}}